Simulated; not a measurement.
{"material": "amorphous SiO₂/largely crystalline HfO₂ with an oxide layer of 75% Sr and 25% Sc", "family": "dipole layers between amorphous silica and largely crystalline hafnia", "design": {"dopant": "Sc", "codopant": "Sr", "share": 75}, "added_cations_1e14_per_cm2": {"Sc": 1.81, "Sr": 5.44}, "method": "Learned potentials made this structure. NEP89 quenched the two films, and PET-MAD relaxed them, and then, with every mass set to 25 u, melted the middle of the stack at 5000 K, held it at 3200 K for 4.5 ps, cooled it to 1400 K in 9 ps and then to 100 K, and relaxed it. r²SCAN at 500 eV (PAW, Γ point, dipole correction) then relaxed it for up to 12 steps, towards 0.12 eV/Å. Atoms tagged 0 stayed where the potentials put them, and those tagged 2 moved as one body. The undoped stacks' and crystalline oxides' values were calculated beforehand in the DFT code, with the same PAW files. A threshold shift is the vacuum step of a blank, which is the same stack with a layer of HfO₂, less this stack's.", "check_against_measurements": "This method missed its check: for six elements, differences between mean shifts were 0.32 V off, where 0.25 was allowed and predicting no change gives 0.44. That supports a large change's direction, and not its size. The other quantities are unchecked. Measured with Sc alone, in other stacks: −0.05 V for a whole film of its oxide, with fixed charge taken out (Adachi et al., ECS Transactions 11(4), 157, 2007). Measured with Sr alone, in other stacks: the most negative of five caps of unknown dose (Kirsch et al., Applied Physics Letters, 2008), whose shifts were 0.25 to 0.6 V in size (Sivasubramani et al., VLSI Symposium 2007).", "limits": "There is no silicon channel, gate metal or fixed charge, and the layer was put at the interface by hand. The potentials have no explicit long-range electrostatics. PET-MAD's energies favour large dipoles more than r²SCAN's do, so it probably exaggerates differences between layers. The slab's free faces can set its gap. The melt's height is fixed by an assumed volume for each oxide, which the added thickness mostly repeats.", "note": "This is one small glass. Its step scatters from glass to glass by 0.6 to 1.2 V, depending on the layer, so only the mean of many is a prediction. A state's shares are as the DFT code divides it among the atoms, and another division would give other shares.", "zero_of_the_shifts": "The blank only adds HfO₂ to HfO₂, which should shift nothing, yet its vacuum step lies 0.26 ± 0.05 V from that of the stack with no layer, for an unknown cause. So the zero of these shifts is unsure by about that much, and those from the blank were mostly more negative than the measured ones.", "threshold_shift_of_all_cells_V": {"mean": -0.955, "standard_error": 0.077, "cells": 127, "mean_from_the_stack_with_no_layer": -0.691}, "r2SCAN": {"vacuum_step_hafnia_less_silica_eV": 0.828, "slab_gap_eV": 3.365, "highest_filled_state_shares": {"Si": 0.0, "O": 0.96, "Hf": 0.04, "Sr": 0.0, "Sc": 0.0}, "lowest_empty_state_shares": {"Si": 0.28, "O": 0.68, "Hf": 0.0, "Sr": 0.02, "Sc": 0.02}, "threshold_shift_V": -2.66, "largest_force_left_eV_per_angstrom": 0.101, "dopants": {"Sc": {"effective_coordination_number": 4.08, "oxygen_bond_angstrom": 2.062, "share_of_its_oxygens_on_Si": 0.62, "share_of_its_oxygens_on_Hf": 0.38}, "Sr": {"effective_coordination_number": 4.75, "oxygen_bond_angstrom": 2.512, "share_of_its_oxygens_on_Si": 0.6, "share_of_its_oxygens_on_Hf": 0.44}}, "Si_O_Si_bridges": 42, "oxygens_on_one_Si": 12, "O_O_bonds": 0}, "structure_from_the_learned_potentials": {"cell_angstrom": [10.5, 10.5, 29.0], "elements": "Si O O O O Si O Si O O O O O O O O Si O O O O Si Si O Si Si Si Si O O O O O O O O O Si O O O Si Si O O O Si O Si Si Si Si O O Si O O O O O O O Si Si O O Si Si O Si O O Hf O O O Hf O O Hf O Hf Hf Hf O O O Hf Hf Hf O O O O O O O O O O O Hf O Hf Hf O O O Hf Hf O Hf O Hf O O O O O Hf Hf O O O O O Hf O O O O Hf Hf O Hf O O O O O O O Hf Hf O Sr O Sr O Sr Sc O O O Sr O Sr O Sr O Sc", "tags": "11111001100110100000000001110111011111111100100110011011011010110000000121211111112121121212121212212222112111111121222221222111221221112222122211111111111111111", "positions_angstrom": [[1.413, 8.531, 12.699], [5.57, 5.414, 13.991], [7.796, 9.7, 12.682], [1.972, 7.545, 11.51], [4.078, 10.14, 10.497], [8.188, 0.898, 6.766], [1.486, 5.811, 5.118], [2.644, 0.332, 11.108], [4.179, 7.254, 15.234], [5.612, 6.841, 7.114], [10.018, 4.666, 8.377], [6.304, 3.926, 11.275], [0.525, 5.56, 12.158], [2.063, 1.444, 7.738], [8.837, 9.132, 10.282], [3.98, 1.221, 5.789], [5.26, 0.381, 6.36], [0.76, 6.857, 7.433], [5.217, 0.581, 7.96], [10.128, 4.132, 5.87], [8.543, 2.496, 7.093], [6.962, 6.324, 7.913], [1.515, 7.2, 6.027], [6.756, 0.891, 5.954], [4.861, 9.972, 9.068], [1.836, 5.917, 11.293], [9.693, 1.9, 10.67], [6.941, 2.438, 11.542], [9.312, 0.175, 5.792], [2.757, 1.838, 11.452], [6.561, 6.601, 11.659], [3.217, 5.257, 11.687], [3.102, 7.544, 6.24], [9.856, 0.628, 11.653], [5.831, 5.526, 16.627], [2.272, 9.898, 12.411], [6.266, 9.373, 9.708], [9.799, 4.547, 11.977], [1.629, 10.396, 9.906], [10.328, 1.643, 9.21], [6.524, 5.58, 9.287], [5.936, 4.512, 15.367], [1.259, 4.335, 5.831], [4.125, 8.691, 8.375], [1.569, 5.737, 9.696], [7.865, 5.227, 7.047], [2.407, 1.551, 6.107], [10.269, 8.735, 12.519], [8.451, 3.162, 14.201], [0.943, 5.465, 8.254], [9.067, 4.085, 7.126], [7.783, 9.155, 9.073], [5.792, 1.36, 11.527], [0.387, 9.993, 7.657], [9.129, 9.679, 11.79], [7.465, 3.844, 15.291], [1.448, 0.438, 5.411], [8.113, 2.179, 10.456], [4.975, 3.219, 15.403], [7.754, 7.709, 8.345], [10.38, 3.164, 11.384], [8.077, 10.421, 8.112], [7.051, 5.352, 10.862], [5.344, 7.077, 14.051], [0.643, 8.482, 5.474], [5.111, 9.277, 6.035], [0.287, 9.986, 6.033], [4.492, 8.036, 6.918], [2.027, 2.975, 5.373], [0.948, 0.635, 8.658], [1.867, 4.512, 7.334], [9.26, 4.368, 13.488], [8.449, 9.776, 22.344], [9.346, 1.972, 14.791], [4.569, 9.769, 23.83], [5.492, 0.888, 17.999], [1.702, 1.114, 19.839], [5.554, 9.82, 19.934], [2.117, 6.358, 20.242], [4.09, 9.843, 18.421], [9.79, 6.408, 16.382], [6.415, 7.891, 19.954], [0.615, 1.015, 23.441], [1.457, 8.207, 19.729], [7.334, 1.027, 22.061], [10.174, 7.765, 18.808], [4.718, 9.458, 16.429], [5.866, 1.022, 23.454], [5.686, 7.567, 16.75], [3.206, 6.26, 22.35], [7.496, 7.911, 17.947], [1.76, 9.762, 23.868], [8.147, 2.737, 20.298], [4.569, 6.264, 23.832], [8.098, 6.352, 20.198], [1.761, 6.26, 23.869], [0.134, 2.062, 17.334], [7.014, 6.276, 23.882], [1.764, 2.761, 23.868], [10.338, 4.821, 18.76], [4.619, 4.52, 21.867], [0.617, 8.013, 23.445], [4.615, 1.017, 21.869], [0.616, 4.512, 23.444], [1.627, 4.46, 19.708], [2.799, 9.765, 20.266], [4.572, 2.772, 23.824], [4.905, 7.896, 18.508], [9.153, 9.587, 18.499], [9.003, 6.194, 18.158], [8.217, 1.039, 18.304], [6.64, 1.073, 19.675], [4.882, 0.18, 13.947], [9.361, 2.921, 18.658], [9.862, 1.027, 21.857], [5.699, 2.878, 19.656], [9.866, 8.021, 21.862], [4.619, 8.012, 21.872], [9.819, 9.776, 23.815], [5.866, 4.522, 23.457], [8.452, 6.276, 22.35], [4.833, 8.11, 12.89], [7.337, 8.024, 22.064], [7.015, 2.773, 23.876], [7.012, 9.774, 23.874], [9.575, 9.795, 16.421], [6.738, 4.524, 19.987], [1.955, 0.304, 15.284], [2.088, 1.012, 22.053], [9.82, 6.27, 23.823], [0.4, 2.659, 19.899], [8.45, 2.777, 22.346], [3.205, 9.763, 22.351], [2.762, 0.908, 18.216], [0.173, 0.86, 15.862], [7.87, 4.405, 18.27], [9.864, 4.524, 21.861], [2.092, 8.011, 22.06], [7.336, 4.529, 22.066], [2.088, 4.512, 22.055], [2.881, 2.826, 20.226], [9.822, 2.772, 23.817], [5.868, 8.02, 23.459], [3.204, 2.764, 22.346], [2.455, 4.664, 17.986], [4.109, 3.214, 12.755], [1.682, 8.117, 14.213], [1.843, 6.536, 16.53], [8.654, 5.096, 10.981], [4.072, 2.959, 17.846], [5.78, 10.008, 12.404], [5.592, 6.076, 19.993], [0.313, 10.151, 19.405], [8.038, 9.615, 20.171], [6.304, 0.965, 15.787], [2.38, 8.415, 18.036], [9.096, 7.909, 14.751], [7.503, 2.46, 13.074], [4.498, 7.146, 10.683], [6.664, 7.692, 14.842], [3.405, 9.528, 14.789]]}, "structure_after_r2SCAN": {"cell_angstrom": [10.5, 10.5, 29.0], "elements": "Si O O O O Si O Si O O O O O O O O Si O O O O Si Si O Si Si Si Si O O O O O O O O O Si O O O Si Si O O O Si O Si Si Si Si O O Si O O O O O O O Si Si O O Si Si O Si O O Hf O O O Hf O O Hf O Hf Hf Hf O O O Hf Hf Hf O O O O O O O O O O O Hf O Hf Hf O O O Hf Hf O Hf O Hf O O O O O Hf Hf O O O O O Hf O O O O Hf Hf O Hf O O O O O O O Hf Hf O Sr O Sr O Sr Sc O O O Sr O Sr O Sr O Sc", "tags": "11111001100110100000000001110111011111111100100110011011011010110000000121211111112121121212121212212222112111111121222221222111221221112222122211111111111111111", "positions_angstrom": [[1.378, 8.637, 12.702], [5.497, 5.734, 13.959], [7.782, 9.823, 12.64], [1.944, 7.605, 11.549], [4.065, 10.162, 10.474], [8.188, 0.898, 6.766], [1.486, 5.811, 5.118], [2.641, 0.379, 11.071], [4.059, 7.589, 15.221], [5.612, 6.841, 7.114], [10.018, 4.666, 8.377], [6.293, 4.021, 11.257], [0.456, 5.639, 12.11], [2.063, 1.444, 7.738], [8.842, 9.158, 10.265], [3.98, 1.221, 5.789], [5.26, 0.381, 6.36], [0.76, 6.857, 7.433], [5.217, 0.581, 7.96], [10.128, 4.132, 5.87], [8.543, 2.496, 7.093], [6.962, 6.324, 7.913], [1.515, 7.2, 6.027], [6.756, 0.891, 5.954], [4.861, 9.972, 9.068], [1.797, 5.983, 11.298], [9.686, 1.972, 10.648], [6.886, 2.515, 11.5], [9.312, 0.175, 5.792], [2.746, 1.897, 11.348], [6.61, 6.714, 11.54], [3.162, 5.306, 11.706], [3.102, 7.544, 6.24], [9.854, 0.693, 11.609], [5.683, 5.822, 16.579], [2.252, 9.986, 12.385], [6.262, 9.374, 9.687], [9.726, 4.65, 11.869], [1.625, 10.384, 9.888], [10.337, 1.67, 9.194], [6.467, 5.564, 9.236], [5.811, 4.81, 15.319], [1.259, 4.335, 5.831], [4.125, 8.691, 8.375], [1.565, 5.788, 9.687], [7.865, 5.227, 7.047], [2.407, 1.551, 6.107], [10.242, 8.816, 12.488], [8.283, 3.369, 14.12], [0.943, 5.465, 8.254], [9.067, 4.085, 7.126], [7.777, 9.155, 9.075], [5.767, 1.417, 11.376], [0.387, 9.993, 7.657], [9.114, 9.755, 11.757], [7.324, 4.078, 15.218], [1.448, 0.438, 5.411], [8.108, 2.271, 10.456], [4.836, 3.523, 15.313], [7.754, 7.709, 8.345], [10.355, 3.248, 11.361], [8.077, 10.421, 8.112], [7.047, 5.42, 10.796], [5.245, 7.373, 14.092], [0.643, 8.482, 5.474], [5.111, 9.277, 6.035], [0.287, 9.986, 6.033], [4.492, 8.036, 6.918], [2.027, 2.975, 5.373], [0.948, 0.635, 8.658], [1.867, 4.512, 7.334], [9.018, 4.554, 13.308], [8.415, 10.267, 22.255], [9.284, 2.252, 14.658], [4.535, 10.26, 23.741], [5.377, 1.345, 17.932], [1.629, 1.603, 19.788], [5.467, 10.293, 19.86], [1.997, 6.852, 20.151], [3.977, 10.307, 18.365], [9.64, 6.841, 16.327], [6.304, 8.362, 19.925], [0.581, 1.505, 23.352], [1.352, 8.699, 19.66], [7.3, 1.518, 21.972], [10.065, 8.256, 18.738], [4.61, 9.831, 16.381], [5.832, 1.513, 23.365], [5.525, 7.898, 16.788], [3.172, 6.751, 22.261], [7.332, 8.329, 17.876], [1.726, 10.253, 23.779], [8.088, 3.224, 20.202], [4.535, 6.754, 23.742], [8.016, 6.836, 20.133], [1.727, 6.75, 23.779], [0.011, 2.607, 17.147], [6.98, 6.766, 23.793], [1.73, 3.252, 23.778], [10.245, 5.314, 18.687], [4.585, 5.01, 21.777], [0.583, 8.503, 23.356], [4.581, 1.508, 21.78], [0.582, 5.003, 23.355], [1.52, 4.939, 19.653], [2.724, 10.243, 20.177], [4.538, 3.262, 23.734], [4.743, 8.348, 18.499], [9.079, 10.079, 18.447], [8.887, 6.675, 18.124], [8.114, 1.515, 18.201], [6.566, 1.536, 19.604], [4.776, 0.43, 13.852], [9.272, 3.414, 18.538], [9.828, 1.517, 21.768], [5.628, 3.341, 19.594], [9.832, 8.512, 21.772], [4.585, 8.502, 21.783], [9.785, 10.266, 23.726], [5.832, 5.013, 23.367], [8.418, 6.766, 22.26], [4.822, 8.28, 12.809], [7.303, 8.514, 21.975], [6.981, 3.264, 23.787], [6.978, 10.264, 23.784], [9.484, 10.242, 16.369], [6.664, 4.985, 19.924], [1.874, 0.687, 15.154], [2.054, 1.503, 21.964], [9.786, 6.761, 23.734], [0.312, 3.119, 19.754], [8.416, 3.267, 22.256], [3.171, 10.254, 22.262], [2.644, 1.375, 18.131], [0.111, 1.271, 15.809], [7.772, 4.891, 18.186], [9.83, 5.015, 21.771], [2.058, 8.502, 21.971], [7.302, 5.02, 21.976], [2.054, 5.002, 21.966], [2.796, 3.309, 20.142], [9.788, 3.263, 23.728], [5.834, 8.51, 23.37], [3.17, 3.254, 22.257], [2.363, 5.127, 17.945], [4.037, 3.236, 12.781], [1.62, 8.34, 14.24], [1.651, 6.952, 16.525], [8.654, 5.17, 10.783], [3.981, 3.432, 17.812], [5.741, 10.144, 12.41], [5.517, 6.536, 19.895], [0.227, 10.657, 19.313], [7.952, 10.117, 20.092], [6.174, 1.292, 15.758], [2.242, 8.903, 17.95], [8.938, 8.348, 14.763], [7.317, 2.534, 13.083], [4.48, 7.174, 10.732], [6.531, 8.051, 14.866], [3.274, 9.846, 14.785]]}, "run_times": ["melt and quench of 2 cells with the learned potential PET-MAD, 64 runs (161 atoms): 1,983 to 5,101 s each on 4 vCPUs (AMD EPYC, Intel Xeon).", "r²SCAN relaxation, 127 runs (161 atoms): 94 to 748 s each on 16 vCPUs (AMD EPYC, Intel Xeon).", "HSE06 single point, 4 runs (161 atoms): 388 to 964 s each on 16 vCPUs (AMD EPYC, Intel Xeon)."]}